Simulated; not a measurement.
{"formula": "CoC2N4H2", "space_group": "Pnnm", "property": "band gap and magnetic moments under pressure", "method": {"name": "r²SCAN, from cells of slightly less and more volume with the shape and atoms relaxed, at 0 K", "program": "dft", "known_error": "In our tests of r²SCAN on nine mostly stiff crystals without moments, the gap's dE/d ln V was on average 1.0 eV from the measured one and its dE/dP 7 meV per GPa, though a soft crystal's error per GPa can be many times that, and those tests say nothing of a magnet's slopes."}, "notes": ["The remaining notes are on the crystal's structure and ground state.", "r²SCAN can choose the wrong magnetic order, or give one to a crystal that really has none."], "caution": "The crystal's structure or ground state is in some doubt; see the notes after the results.", "structure": {"cell": {"a": 6.581, "b": 8.629, "c": 3.261}, "sites": [["Co", "2a", 0, 0, 0], ["C", "4g", 0.1692, 0.3457, 0], ["N", "4g", 0.0766, 0.2299, 0], ["N", "4g", 0.2823, 0.469, 0], ["H", "4g", 0.1994, 0.5688, 0]], "relaxed_in": "r²SCAN", "starting_structure": "a calculated one from the Materials Project"}, "values": {"gap_slope_with_pressure_meV_per_GPa": -39.6, "gap_slope_with_log_volume_eV": 1.38, "least_direct_gap_slope_with_log_volume_eV": 1.38, "log_moment_slope_with_log_volume": -0.03, "hydrostatic_bulk_modulus_GPa": 34.9}, "ground_state": {"method": "r²SCAN", "program": "dft", "energy_above_hull_meV_per_atom": 173, "band_gap_eV": 0.9, "magnetic_order": "ferromagnetic"}, "notes_on_the_results": {"notes": ["With 2% less and more volume (steps of 0.02 in ln V), and the shape and atoms relaxed, in the same magnetic order, the pressure changes by +0.76 and −0.63 GPa, which is a bulk modulus of 34.9 GPa. Each 1% of volume changes a by 0.36%, b by 0.24% and c by 0.40%.", "The r²SCAN gap changes by −28 meV when squeezed and by +27 meV when stretched, so dE/d ln V is 1.38 eV and dE/dP is −39.6 meV per GPa.", "The gap stays direct, so the least direct gap has nearly the same slope.", "The integral of the spin density's size, which is 0.35 μB per atom, changes by +0.05% when squeezed and by −0.05% when stretched, so d ln m/d ln V is −0.03. The net moment doesn't change.", "The remaining notes are on the crystal's structure and ground state.", "Without a U, the gap in r²SCAN of a compound with moments on an open d shell can be several times too narrow."]}, "run_times": {"this_property": ["r²SCAN relaxation in a fixed cell, 8 runs (18 atoms, 192 k-points, spin-polarised): from 18 s (2 steps) to 42 s (7 steps) on 16 vCPUs (AMD EPYC), summing to 3.4 min.", "r²SCAN single point with band energies, 3 runs (18 atoms, 192 k-points, spin-polarised): from 13 s to 17 s (both of those: bands at 55 k-points) on 16 vCPUs (AMD EPYC), summing to 43 s.", "Together these used 66 vCPU-minutes."]}}